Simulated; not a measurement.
{"formula": "InAlN2", "space_group": "I-42d", "property": "lattice thermal conductivity", "of": {"temperature_K": 300}, "method": {"name": "the phonons' Boltzmann equation with three-phonon, four-phonon and isotope scattering, and wave-like tunnelling between branches, on forces from r²SCAN", "program": "The DFT code, phono3py 4.13 and FourPhonon 1.3, with our own scripts for the force constants", "known_error": "In our test of r²SCAN near 300 K on 44 crystals that are bonded in three dimensions, it lay typically 13% above single crystals' measured values and 50% above polycrystals', and one in ten was off by a factor of 2."}, "notes": ["In and Al are ordered here on sites with like surroundings, over which a real sample may mix them at random. The conductivity is the ordered model's. Scattering by disorder is left out, so the disordered alloy's may be several times lower, above all where it mixes unlike masses.", "The conductivity is a mean over directions, for the perfect lattice as it is at 0 K, whether or not that survives to this temperature.", "The force constants were fitted to the forces in 140 randomly displaced supercells, with Born charges found by perturbation theory with r²SCAN.", "The strongest bonds set the cubic forces' share, which says little of a loosely held atom.", "The carriers' medians are weighted by the heat that each mode carries, and that of the free path needn't be the product of the other two. These medians follow whichever modes still carry the heat, so more scattering can raise them.", "Branches are counted from the lowest at each wavevector.", "The phonons' mesh has 1,210 wavevectors, and a listed mode's share of the heat is that of all its equivalent wavevectors together. The modes nearest Γ also stand for the longer waves that the mesh misses, so their shares, and those of the lowest frequencies, depend on the mesh.", "The grains' walls are taken to scatter every phonon. The values by axis within one grain have the bulk crystal's tunnelling.", "Wavevectors q are in the reciprocal axes of the conventional cell.", "The remaining notes are on the crystal's structure and ground state.", "The gap in r²SCAN is typically 20 to 30% too narrow, by our tests."], "values": {"conductivity_W_per_m_K": 56, "conductivity_by_axis_W_per_m_K": {"a": 58, "b": 58, "c": 52}, "isotopically_pure_conductivity_W_per_m_K": 56, "conductivity_in_100_nm_grains_W_per_m_K": 15, "conductivity_by_axis_within_one_100_nm_grain_W_per_m_K": {"a": 16, "b": 16, "c": 14}, "frequency_below_which_heat_is_carried_in_100_nm_grains_cm-1": {"50%": 100, "90%": 318}, "percent_of_heat_by_the_lowest_three_branches_in_100_nm_grains": 68, "lattice_thermal_diffusivity_mm2_per_s": 25, "isochoric_heat_capacity_MJ_per_m3_K": 2.25, "heat_carriers": {"median_free_path_nm": 400, "median_speed_km_per_s": 4.0, "median_lifetime_ps": 100, "percent_of_heat_capacity_that_carries_half_the_heat": 0.73}, "frequency_below_which_heat_is_carried_cm-1": {"50%": 70, "90%": 133}, "percent_of_heat_by_frequency_cm-1": {"0 to 40": 16, "40 to 60": 18, "60 to 80": 28, "80 to 100": 16, "100 to 120": 9, "120 to 140": 3, "140 to 160": 3, "160 to 180": 2, "over 180": 5}, "percent_of_heat_by_branch": {"1": 34, "2": 26, "3": 30, "4": 2, "5": 2, "6": 2, "7 to 24": 5}, "modes_that_carry_the_most_heat": [{"branch": 3, "at": "q = (1/11, 0, 1/5)", "equivalent_wavevectors": 8, "frequency_cm-1": 70, "speed_km_per_s": 6.6, "lifetime_ps": 200, "percent_of_heat": 6.8}, {"branch": 1, "at": "q = (1/11, 0, 0)", "equivalent_wavevectors": 4, "frequency_cm-1": 28, "speed_km_per_s": 4.4, "lifetime_ps": 790, "percent_of_heat": 6.2}, {"branch": 3, "at": "q = (1/11, 0, 0)", "equivalent_wavevectors": 4, "frequency_cm-1": 43, "speed_km_per_s": 6.5, "lifetime_ps": 270, "percent_of_heat": 4.8}, {"branch": 3, "at": "q = (1/11, 1/11, 0)", "equivalent_wavevectors": 4, "frequency_cm-1": 66, "speed_km_per_s": 6.9, "lifetime_ps": 260, "percent_of_heat": 4.5}, {"branch": 2, "at": "q = (1/11, 0, 0)", "equivalent_wavevectors": 4, "frequency_cm-1": 30, "speed_km_per_s": 4.5, "lifetime_ps": 370, "percent_of_heat": 3.1}, {"branch": 2, "at": "q = (2/11, 1/11, 1/5)", "equivalent_wavevectors": 16, "frequency_cm-1": 61, "speed_km_per_s": 3.8, "lifetime_ps": 110, "percent_of_heat": 1.9}, {"branch": 3, "at": "q = (0, 0, 1/5)", "equivalent_wavevectors": 2, "frequency_cm-1": 47, "speed_km_per_s": 6.2, "lifetime_ps": 190, "percent_of_heat": 1.8}, {"branch": 3, "at": "q = (1/11, 1/11, 1/5)", "equivalent_wavevectors": 8, "frequency_cm-1": 89, "speed_km_per_s": 6.7, "lifetime_ps": 59, "percent_of_heat": 1.8}], "heat_capacity_weighted_anharmonic_linewidth_percent_of_frequency": 0.37, "cubic_forces_at_classical_thermal_displacements_percent_of_harmonic": 14, "four_phonon_percent_of_heat_carrying_phonons_scattering": 3, "tunnelling_percent_of_conductivity": 0}, "structure": {"cell": {"a": 4.707, "c": 9.184}, "sites": [["In", "4a", 0, 0, 0], ["Al", "4b", 0, 0, 0.5], ["N", "8d", 0.2985, 0.25, 0.125]], "relaxed_in": "r²SCAN", "starting_structure": "a calculated one from the Alexandria database"}, "ground_state": {"method": "r²SCAN", "program": "dft", "energy_above_hull_meV_per_atom": 35, "magnetic_order": "none"}, "notes_on_the_results": {"notes": ["The conductivity would be 3% higher without four-phonon scattering, and unchanged in the relaxation-time approximation.", "Our own correction for the longest sound waves, which phono3py's mesh samples poorly, gives 15% of the conductivity.", "By the fitted force constants, the lowest optical mode at Γ is 152 cm⁻¹, moving the atoms mostly perpendicular to c, with 92% of its kinetic energy on In; and the lowest mode of the waves that double the cell, at q = (1/2, 1/2, 0), is 98 cm⁻¹, with 91% of its kinetic energy on In.", "A separate calculation of its harmonic spectrum, by frozen waves, found no imaginary mode at its own wavevectors.", "The remaining notes are on the crystal's structure and ground state.", "Another structure of this formula, one from the Materials Project in space group Pna2_1, lies 22 meV per atom below the crystal."]}, "run_times": {"this_property": ["Drawing of randomly displaced supercells: 2 s on 4 vCPUs (AMD EPYC).", "r²SCAN single point, 134 runs: from 9 s (24 atoms, 18 k-points) to 33 s (40 atoms, 12 k-points) on 4 vCPUs (AMD EPYC), summing to 40 min.", "r²SCAN single point, 10 runs: from 7 s (24 atoms, 48 k-points) to 16 s (40 atoms, 16 k-points) on 16 vCPUs, summing to 1.7 min.", "r²SCAN DFPT permittivity and Born charges with their ground state (8 atoms, 128 k-points, further k-points of its own for the field's response): 26 s on 4 vCPUs (AMD EPYC).", "phono3py and FourPhonon, phonon Boltzmann transport with three-phonon scattering and randomly sampled four-phonon processes, after a fit of force constants to given forces (8 atoms, 1,210 three-phonon q-points): 2.4 min on 16 vCPUs (AMD EPYC).", "Together these used 3.8 vCPU-hours."]}}